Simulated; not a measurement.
{"series": "The residual resistivity of aluminides with Zr on sites of Al, about 12 for each 100 of all the crystal's sites", "what_changes": "the host", "about": "These values are gathered from the members' own records, and the series may have further members that aren't given here. A pair of members is compared in the methods that have both. The methods disagree on it if two put it in opposite orders, each by more than any stated margin, and it's otherwise too close to tell if one is within that margin. Signs are counted likewise. A percentage is null where the mean size is within the margin. Agreement between methods doesn't show that they're right.", "quantities": [{"quantity": "the residual resistivity, in µΩ·cm", "methods_and_checks": ["The Kubo–Greenwood formula on plane-wave DFT in VASP, with our own extrapolation from an added scattering rate η to none, in three random supercells of about 200 sites, with their atoms at rest after relaxations by a learned potential and then PBEsol. The cells' scatter leaves a value unsure by several per cent or more, in all the methods alike, so close members' order is unsure. We didn't calculate whether a crystal would hold so much disorder. We compared about 680 of our results with about 3 defects for each 100 sites, in PBEsol, with the dilute limit by another method and program, which they needn't match exactly. In hosts with ample carriers, about 530 defects with no spin gave a median of 0.99 times that limit, with four fifths between 0.78 and 1.22 times, and all between 0.3 and 2.5. Another 70 weak scatterers, whose limit is under 5 µΩ·cm, gave 0.8 to 2.3 times, and 34 that were run with spin 0.2 to 1.9. In semimetals and other hosts with few carriers, 46 gave 0.1 to 3.3 times. That leaves out the cases that we call unresolved and ten whose guests lay in another place, and no larger amount was compared. The functionals share these errors, so their spread is no bound on them. This method narrowly passed its lab check on crystals. r²SCAN (or PBEsol, for three with moments) was off by a factor of 1.32 on average, where our limit for passing is 1.35, against the measured residual resistivities of 21 crystals with 2 to 26% of vacancies or solutes. It gave 0.6 to 1.3 times the measured value, but 3.5 times for one nitride whose perfect crystal is unstable. It put in the right order all ten pairs that differ only in amount, and whose measured values differ by over 20%. None had interstitials or exchanged atoms, and none was of NiAl, TiN, Ru, Mo, Rh or Ir."], "members": [{"member": "CuAl2 (θ phase), with 11.9 for each 100 of all its sites, which is 18% of its Al sites", "note": "In the relaxation up to 18 of a cell's atoms on sites moved by over 0.6 Å, so many of its defects may have changed their form, and the name says only how they began.", "r²SCAN": 116.0, "PBEsol": 112.0, "LDA": 111.0}, {"member": "NiAl (CsCl type), with 11.8 for each 100 of all its sites, which is 24% of its Al sites", "r²SCAN": 91.7, "PBEsol": 91.4, "LDA": 91.5}, {"member": "RuAl (CsCl type), with 11.8 for each 100 of all its sites, which is 24% of its Al sites", "r²SCAN": 47.5, "PBEsol": 47.8, "LDA": 47.9}], "agreement": {"margin": 2.0, "all methods": {"on_each_member's_sign": {"agree": 3, "disagree": 0}, "on_each_pair's_order": {"agree": 3, "disagree": 0}}, "PBEsol against r²SCAN": {"on_each_member's_sign": {"agree": 3, "disagree": 0}, "on_each_pair's_order": {"agree": 3, "disagree": 0}, "mean_difference": -1.33, "mean_absolute_difference_as_percent_of_the_mean_size": 1.8, "mean_absolute_difference_in_changes_between_members_as_percent_of_their_mean_size": 6.3}, "LDA against r²SCAN": {"on_each_member's_sign": {"agree": 3, "disagree": 0}, "on_each_pair's_order": {"agree": 3, "disagree": 0}, "mean_difference": -1.6, "mean_absolute_difference_as_percent_of_the_mean_size": 2.2, "mean_absolute_difference_in_changes_between_members_as_percent_of_their_mean_size": 7.9}}}]}